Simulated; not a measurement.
{"formula": "NbC", "space_group": "Fm-3m", "property": "relaxed structure and ground state", "method": {"name": "r²SCAN+D3", "program": "dft", "in_general": "The crystal is relaxed with density functional theory in a plane-wave PAW code, using r²SCAN+D3, with spin. That is r²SCAN, a meta-GGA functional, with the D3(BJ) correction for dispersion forces. DFT starts from a learned potential's guess (PET-MAD or PET-OMat) where that lies near the starting structure, and from the starting structure too where the guess goes far. A few collinear magnetic orders are tried wherever a moment survives, and the relaxation keeps the starting symmetry unless such an order lowers it. All this is at 0 K, for perfectly ordered crystals, without zero-point energy, spin–orbit coupling or a Hubbard U. D3 adds an attraction between pairs of atoms, whose strength goes by their elements and their numbers of neighbours. It is used with Becke–Johnson damping and without its three-body term. D4 has one, but its pair terms differ too, since they depend on charges and have other fitted numbers. In the binding between layers, chains or molecules, that difference outweighed the triples in about half of 38 crystals that we compared. For some elements the pairs' strength can change abruptly with the number of neighbours, which put steps of up to 75 meV per atom in the energies of their measured crystals as we scaled the cells. Such steps turned up with Cr, Mn, Fe, Co, Ni, Ge, Mo, Tc, Ru, Pd, In, Sn, W, Re, Tl and Pb, though seldom with some of them."}, "values": {"volume_Å3_per_atom": 11.13, "density_g_per_cm3": 7.82, "formation_energy_eV_per_atom": -0.655, "band_gap_eV": 0.0, "magnetic_order": "none"}, "structure": {"cell": {"a": 4.466}, "sites": [["Nb", "4a", 0, 0, 0], ["C", "4b", 0.5, 0.5, 0.5]], "relaxed_in": "r²SCAN+D3", "starting_structure": "a measured one from the Crystallography Open Database", "before_relaxation": {"space_group": "Fm-3m", "cell": {"a": 4.469}, "sites": [["Nb", "4a", 0, 0, 0], ["C", "4b", 0.5, 0.5, 0.5]]}}, "measured": ["Measured at an unlisted temperature: a = 4.469 Å (Wyckoff, Crystal Structures, volume 1, 1963; COD 9008682). The relaxed volume is 0.2% smaller."], "notes_on_the_results": {"notes": ["Relaxed NbC: space group Fm-3m, 2 atoms in the primitive cell, 11.13 Å³ per atom, 7.82 g/cm³", "Neighbours: Nb has 6 C at 2.23 Å and 12 Nb at 3.16 Å [NbC₆ octahedron]. C has 6 Nb at 2.23 Å.", "Formation energy: −0.655 eV per atom, from bcc Nb (space group Im-3m) and graphite (space group P6_3/mmc).", "Magnetism: no moments. No lower state came from starting with parallel spins.", "Band gap (r²SCAN+D3): none, so it is a metal. The density of states at the Fermi level, averaged over about 0.1 eV, is 0.35 per eV per atom."]}, "run_times": {"this_calculation": ["r²SCAN+D3 single point, 4 runs (2 atoms): from 3 s (13×13×13 k-mesh, light settings) to 9 s (13×13×13 k-mesh, spin-polarised, light settings) on 4 vCPUs (Intel Xeon), summing to 22 s.", "r²SCAN+D3 relaxation, 2 runs (2 atoms): 15 s (16×16×16 k-mesh, 5 steps) and 16 s (21×21×21 k-mesh, 3 steps) on 4 vCPUs (Intel Xeon).", "r²SCAN+D3 single point with band energies (2 atoms, 2,000 k-points, bands at 298 k-points): 6 s on 4 vCPUs (Intel Xeon).", "s-dftd3, D3 dispersion energies at several volumes (2 atoms): 1 s on 4 vCPUs (AMD EPYC).", "Together these used 4.0 vCPU-minutes."]}}